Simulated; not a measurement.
{"formula": "HoPaSi2O8", "space_group": "I-4m2", "property": "band gap", "method": {"name": "HSE06, without phonons or spin–orbit coupling, but for the values that name the coupling", "program": "our DFT code", "known_error": "In our three tests on gaps that end in an empty f level, HSE06 without spin–orbit coupling lay 0 to 1.1 eV above the measured optical gap."}, "notes": ["HSE06's band edges were sought on its k-mesh, at points where the ground state's bands lie at or near their edges, and where its own levels pointed to a narrower gap. So a place that symmetry doesn't fix is usually taken from those bands, and is only rough.", "Real 4f levels can lie within the gap, and absorb light below it.", "Coordinates of k are in the reciprocal axes of the conventional cell.", "The remaining notes are on the crystal's structure and ground state.", "Few compounds of Pa have been made, so a missing competing phase is likelier than usual.", "Ho is calculated as trivalent, with its 4f electrons held in the core, so their moment and levels are left out. Its PAW file is pslibrary's, regenerated with an added f projector that was set by agreement with VASP.", "The ground state's values with spin–orbit coupling are our DFT code's without it, plus the changes that VASP finds in r²SCAN, since our DFT code can't add it with our PAW files that hold 4f electrons in the core."], "caution": "The crystal's structure or ground state is in some doubt; see the notes after the results.", "structure": {"cell": {"a": 6.9, "c": 6.152}, "sites": [["Ho", "2a", 0, 0, 0], ["Pa", "2c", 0, 0.5, 0.25], ["Si", "2b", 0, 0, 0.5], ["Si", "2d", 0, 0.5, 0.75], ["O", "8i", 0.1824, 0, 0.6689], ["O", "8i", 0.3217, 0, 0.0764]], "relaxed_in": "r²SCAN", "starting_structure": "a calculated one from the Alexandria database"}, "values": {"band_gap_eV": 4.88, "gap_type": "indirect", "valence_top_at": "near k = (0, 0, 0.24)", "conduction_bottom_at": "zone-boundary point k = (0.5, 0.5, 0.5)", "least_direct_gap_eV": 4.92, "least_direct_gap_at": "zone-boundary point k = (0.5, 0, 0.5)", "band_gap_with_spin_orbit_eV": 4.62, "least_direct_gap_with_spin_orbit_eV": 4.62}, "ground_state": {"method": "r²SCAN", "program": "our DFT code", "energy_above_hull_meV_per_atom": 0, "band_gap_eV": 3.44, "band_gap_with_spin_orbit_eV": 3.18, "magnetic_order_without_4f_moments": "none"}, "notes_on_the_results": {"notes": ["The gap with spin–orbit coupling is HSE06's, less the 0.26 eV that the coupling takes from the gap in VASP's r²SCAN on this structure. That is only an estimate, and may be too wide, since VASP's band edges weren't searched for. The least direct gap with it is estimated in the same way. The coupling can't be added in our DFT code, since our PAW files with 4f electrons in the core are only scalar-relativistic.", "The remaining notes are on the crystal's structure and ground state.", "The ground state's band edges weren't searched for again with spin–orbit coupling, so its gap with that may be too wide."]}, "run_times": {"this_property": ["Our DFT code, HSE06 single point with band energies (12 atoms, 32 k-points, bands at 3 k-points): 25 s on 16 vCPUs (AMD EPYC)."]}}